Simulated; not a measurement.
{"formula": "MgInGaSe4", "space_group": "I-4", "property": "effective masses", "method": {"name": "r²SCAN+rVV10 without spin–orbit coupling or phonons, as the bare bands' conductivity masses, averaged over each edge's carriers at 300 K", "program": "The DFT code and BoltzTraP2 26.3.1", "known_error": "In our tests against HSE06 with spin–orbit coupling, r²SCAN's mean masses were 8% off for the electrons of 12 semiconductors and 13% off for the holes of nine, which were mostly too light."}, "notes": ["A carrier's mass is the harmonic mean over directions.", "The distance to the next band is the least at one k-point, among the states within 0.1 eV of the edge.", "Spin–orbit coupling on its heavy atoms can change the masses markedly.", "Spin–orbit coupling splits a degenerate valence top, and can make the holes' density-of-states mass lighter.", "The remaining notes are on the crystal's structure and ground state.", "The gap in r²SCAN+rVV10 is typically 20 to 30% too narrow, by our tests."], "structure": {"cell": {"a": 5.708, "c": 11.333}, "sites": [["Mg", "2a", 0, 0, 0], ["In", "2c", 0, 0.5, 0.25], ["Ga", "2b", 0, 0, 0.5], ["Se", "8g", 0.2142, 0.2604, 0.629]], "relaxed_in": "r²SCAN+rVV10", "starting_structure": "a calculated one, made by putting other elements into a structure from the Materials Project or the Crystallography Open Database and relaxing it with the learned potential PET-OMat"}, "values": {"electron_mass_mₑ": 0.2, "electron_masses_by_direction_mₑ": {"in the ab plane": 0.19, "along c": 0.22}, "electron_density_of_states_mass_mₑ": 0.19, "effective_density_of_conduction_states_at_300_K_per_cm3": 2.1e+18, "conduction_bottom_at": "Γ", "distance_to_the_next_conduction_band_eV": 1.01, "hole_mass_mₑ": 0.94, "hole_masses_by_direction_mₑ": {"in the ab plane": 0.9, "along c": 1.0}, "hole_density_of_states_mass_mₑ": 2.9, "effective_density_of_valence_states_at_300_K_per_cm3": 1.3e+20, "valence_top_at": "Γ", "distance_to_the_next_valence_band_eV": 0.0}, "ground_state": {"method": "r²SCAN+rVV10", "program": "dft", "energy_above_hull_meV_per_atom": 6, "magnetic_order": "none"}, "notes_on_the_results": {"notes": ["Two bands meet at the valence top, to within 5 meV."]}, "run_times": {"this_property": ["r²SCAN+rVV10 single point with band energies, 2 runs (7 atoms, 4×4×4 k-mesh): 9 s (bands at 1 k-point) and 19 s (bands at 48 k-points) on 4 vCPUs (AMD EPYC).", "r²SCAN+rVV10 single point with band energies, 5 runs (7 atoms, 4×4×4 k-mesh): from 10 s (bands at 320 k-points) to 17 s (bands at 287 k-points) on 16 vCPUs (AMD EPYC), summing to 68 s.", "BoltzTraP2, band interpolation and Boltzmann transport (7 atoms, 4 bands, 831 irreducible k-points): 31 s on 4 vCPUs (AMD EPYC).", "Together these used 22 vCPU-minutes."]}}